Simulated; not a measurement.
{"material": "YRh₅ on AlGaAs₂(001)", "family": "metallic compounds on III–V and II–VI semiconductors", "design": {"semiconductor": "AlGaAs2", "face": "(001)", "contact": "YRh5"}, "name": "YRh₅ on AlGaAs₂(001)", "semiconductor": "AlGaAs2", "semiconductor_face": "(001)", "contact": "YRh5", "contact_structure": "relaxed from COD 1523668", "contact_space_group": "P6/mmm", "spin": "none, so any magnetic order is left out", "terminating_element": null, "segregated_element": null, "method": "Periodic cells of alternating semiconductor and contact, each with two interfaces and its own orientation of the contact, which takes the strain. The learned potential PET-MAD chose each cell's endings and arrangement. Our DFT code then relaxed all but the semiconductor's middle in r²SCAN (PAW, 480 eV). A barrier joins r²SCAN's Fermi level to the bulk's HSE06 band edges through the electrostatic potential in that middle, with spin–orbit coupling in the valence edge. It and the interface energy are means of the cell's two interfaces. The interface energy is against the bulk semiconductor and the strained contact, whose strain energy is the learned potential's, at the chemical potentials given, which are in the middle of any range that is left free, and against the pure element for any added atoms. That with no reservoir has each cell at the potentials that favour it least, of those that the two crystals allow with the difference between the two mixed elements held as given. A relaxation has settled once its forces are under 0.12 eV/Å and the next step promises under 0.03 eV, or once they are under 0.35 eV/Å and two steps have gained under 0.03 eV.", "check_against_measurements": {"summary": "This method failed its comparison with measurements on such contacts. Against 47 published barriers of cleanly laid contacts on III–V crystals, nearly all pure metals and two on an antimony-covered face, it was 0.30 eV off (root mean square), and 0.19 eV too low on average. The difference between two contacts on one crystal was 0.22 eV off, which is worse than the 0.17 eV of predicting none, though the difference between two semiconductors under one metal did beat that. These compounds, the ordered alloys and interface energies are unchecked. So these values are this method's, and aren't known to be a real contact's.", "properties": {}}, "notes": ["arsenic's chemical potential is against its layers as r²SCAN relaxed them, which lie much further apart than in grey arsenic", "every interface is clean and at 0 K; the search lets the outer 3 to 4 Å of each crystal mix, which for a reactive metal can take up most or all of the contact, as that may be only 11 Å thick", "the search is short and can miss the lowest arrangement, and the barriers have no image lowering or band bending", "the k-mesh is shifted to leave out the zone's centre, so states at a band's very edge aren't sampled; a negative barrier means that the Fermi level lies in the band, and its size is rough", "VASP supplied the band edges' small steps from the k-mesh to the true extrema, and the spin–orbit shift", "the two mixed elements' chemical potentials differ as the energies of formation of AlAs and GaAs do, or as nearly as the contact allows", "AlGaAs₂ is an ordered crystal, which stands for the alloy with equal parts", "a parent compound's calculated gap is 0.2 to 0.4 eV too narrow, so this crystal's is probably narrower than the real alloy's"], "caution": "Some of these results are doubtful; see the notes after them.", "electron_barrier_eV": 0.84, "hole_barrier_eV": 0.9, "hse06_band_gap_eV": 1.74, "interface_energy_J_per_m2": -0.38, "interface_energy_with_no_reservoir_J_per_m2": 0.2, "values_are": "means over the cells", "cells_without_a_result": 0, "barrier_standard_error_eV": 0.54, "barrier_standard_error_is": "from the difference between a cell's two interfaces", "chemical_potentials_against_the_elements_eV": {"Al": -0.79, "Ga": -0.45, "As": -0.45, "Y": -0.98, "Rh": -0.2}, "cells": [{"contact_face": "(11-20)", "contact_strains_percent": [4.7, -0.0], "area_angstrom2": 80.6, "formula": "Al20As35Ga18Rh52Y15", "electron_barrier_eV": 0.84, "hole_barrier_eV": 0.9, "interface_energy_J_per_m2": -0.38, "rough_electron_barriers_at_the_semiconductors_upper_and_lower_faces_from_the_field_in_its_middle_eV": [1.38, 0.3], "depth_of_the_deepest_atom_whose_bonding_differs_from_the_bulks_angstrom": 5.6, "k_mesh": [4, 4, 1], "largest_force_eV_per_angstrom": 0.063, "relaxation_settled": true, "thickest_mixed_layer_angstrom": 4.4, "contact_atoms": 67, "contact_atoms_over_3.6_angstrom_from_the_semiconductors": 31, "structure_from_the_learned_potential": {"lattice_angstrom": [[4.015, 8.029, 0.0], [-8.029, 4.015, 0.0], [-3.547, -1.669, 33.934]], "species": ["Rh", "Rh", "Y", "Rh", "Y", "Rh", "Rh", "Rh", "Rh", "Rh", "Al", "Rh", "Rh", "Y", "Y", "Rh", "Al", "Al", "Rh", "Rh", "As", "Al", "Rh", "Al", "As", "As", "As", "Y", "As", "Y", "Ga", "Ga", "Ga", "Ga", "Ga", "As", "As", "As", "As", "As", "Al", "Al", "Al", "Al", "Al", "As", "As", "As", "As", "As", "Ga", "Ga", "Ga", "Ga", "Ga", "As", "As", "As", "As", "As", "Al", "Al", "Al", "Al", "Al", "As", "As", "As", "As", "As", "Ga", "Ga", "Ga", "Ga", "Ga", "As", "As", "As", "As", "As", "Al", "Al", "Al", "Al", "Y", "Al", "As", "As", "As", "As", "As", "Rh", "Rh", "Y", "Y", "Rh", "Rh", "Ga", "Ga", "Rh", "Rh", "Rh", "Rh", "Ga", "Rh", "Rh", "Rh", "Rh", "Rh", "Y", "Y", "Rh", "Rh", "Rh", "Rh", "Rh", "Rh", "Rh", "Rh", "Rh", "Y", "Y", "Rh", "Rh", "Rh", "Rh", "Rh", "Rh", "Rh", "Rh", "Rh", "Rh", "Y", "Y", "Rh", "Rh", "Rh", "Rh", "Rh", "Rh"], "cartesian_positions_angstrom": [[-3.1, 7.158, -13.603], [2.012, 4.579, -13.678], [-0.657, 5.738, -13.642], [-4.857, 3.03, -13.49], [0.948, 8.755, -13.538], [-3.379, 10.116, -13.454], [-5.495, 5.865, -13.57], [-0.096, 0.711, -13.323], [-1.747, 3.09, -13.474], [-3.549, 4.888, -12.142], [0.598, 2.894, -12.438], [2.477, 6.779, -12.135], [-1.556, 8.824, -12.072], [-4.386, 8.163, -11.496], [-6.313, 3.768, -11.274], [-3.334, 2.42, -11.168], [-1.381, 0.972, -11.032], [-1.488, 3.961, -11.103], [0.844, 4.906, -11.084], [-1.929, 6.521, -10.689], [-4.119, 5.752, -9.917], [2.279, 6.58, -9.75], [0.34, 8.003, -9.556], [-1.988, 8.772, -9.634], [0.298, 1.087, -9.044], [-4.505, 2.618, -9.087], [-0.366, 5.625, -9.16], [1.75, 3.434, -8.732], [-4.035, 9.43, -8.36], [-2.116, 1.908, -7.953], [-4.118, 4.803, -7.377], [0.064, 7.53, -7.11], [-3.832, 11.635, -7.108], [-3.927, 7.412, -6.814], [-0.092, 5.08, -6.663], [-5.902, 4.019, -5.724], [1.944, 3.993, -5.66], [2.123, 8.03, -5.708], [-2.16, 4.042, -5.811], [-1.907, 8.031, -5.633], [-2.007, 10.037, -4.256], [-6.022, 6.022, -4.256], [2.007, 6.022, -4.256], [-2.007, 2.007, -4.256], [-2.007, 6.022, -4.256], [0.0, 10.037, -2.844], [-4.015, 6.022, -2.844], [-4.015, 10.037, -2.844], [0.0, 2.007, -2.844], [0.0, 6.022, -2.844], [-4.015, 4.015, -1.422], [-4.015, 8.029, -1.422], [0.0, 0.0, -1.422], [0.0, 4.015, -1.422], [0.0, 8.029, -1.422], [-6.022, 4.015, 0.0], [2.007, 4.015, 0.0], [2.007, 8.029, 0.0], [-2.007, 4.015, 0.0], [-2.007, 8.029, 0.0], [-2.007, 10.037, 1.411], [-6.022, 6.022, 1.411], [2.007, 6.022, 1.411], [-2.007, 2.007, 1.411], [-2.007, 6.022, 1.411], [0.0, 10.037, 2.822], [-4.015, 6.022, 2.822], [-4.015, 10.037, 2.822], [0.0, 2.007, 2.822], [0.0, 6.022, 2.822], [-4.015, 4.015, 4.245], [-4.015, 8.029, 4.245], [0.0, 0.0, 4.245], [0.0, 4.015, 4.245], [0.0, 8.029, 4.245], [-5.999, 4.03, 5.644], [1.994, 4.007, 5.55], [1.991, 7.882, 5.805], [-2.02, 4.033, 5.706], [-2.01, 8.029, 5.707], [-5.861, 6.077, 6.957], [-1.89, 1.963, 7.081], [-1.857, 10.096, 7.031], [-2.263, 6.042, 7.155], [2.312, 5.516, 7.858], [0.808, 8.055, 8.756], [0.22, 2.216, 8.425], [-4.195, 6.732, 8.631], [-3.929, 2.293, 8.516], [-0.488, 5.901, 8.86], [-3.304, 10.632, 8.962], [-0.959, 0.253, 9.43], [0.912, 4.113, 9.931], [-2.064, 8.083, 10.358], [-4.063, 4.438, 10.488], [1.132, 6.738, 10.794], [-6.997, 5.587, 10.711], [-1.288, 2.852, 10.592], [-4.786, 9.522, 10.736], [0.76, 9.446, 11.016], [-5.032, 7.177, 11.363], [-1.052, 5.266, 11.341], [-2.748, 11.081, 11.31], [2.998, 8.215, 11.931], [-5.479, 4.901, 12.794], [-0.688, 7.591, 12.699], [-3.289, 8.856, 12.749], [-2.563, 3.495, 12.749], [-3.033, 6.173, 12.727], [0.257, 2.676, 13.13], [1.815, 5.829, 13.277], [-0.965, 10.243, 12.985], [1.33, 9.039, 13.68], [-0.982, 5.264, 14.005], [-3.335, 11.319, 13.864], [-5.008, 7.254, 14.027], [0.61, 6.926, 15.527], [-1.49, 2.91, 15.334], [-4.65, 9.543, 15.568], [-6.614, 5.448, 15.394], [-2.078, 8.094, 15.287], [-3.946, 4.36, 15.257], [2.969, 8.223, 15.579], [0.966, 4.161, 15.575], [-2.881, 11.137, 16.469], [-4.961, 7.183, 16.58], [0.736, 9.349, 16.301], [-1.084, 5.258, 16.558], [-3.25, 8.817, 17.894], [-5.44, 4.88, 17.796], [-0.805, 7.578, 17.895], [-2.6, 3.462, 17.805], [2.004, 6.25, 18.051], [-0.041, 2.103, 17.814], [-0.978, 10.277, 17.929], [-3.1, 6.052, 17.842], [1.092, 9.084, 18.887], [-0.891, 5.14, 19.077], [-3.01, 11.203, 19.136], [-5.175, 7.212, 19.106]]}, "structure_relaxed_in_r2scan": {"lattice_angstrom": [[4.015, 8.029, 0.0], [-8.029, 4.015, 0.0], [-3.52, -1.603, 33.949]], "species": ["Rh", "Rh", "Y", "Rh", "Y", "Rh", "Rh", "Rh", "Rh", "Rh", "Al", "Rh", "Rh", "Y", "Y", "Rh", "Al", "Al", "Rh", "Rh", "As", "Al", "Rh", "Al", "As", "As", "As", "Y", "As", "Y", "Ga", "Ga", "Ga", "Ga", "Ga", "As", "As", "As", "As", "As", "Al", "Al", "Al", "Al", "Al", "As", "As", "As", "As", "As", "Ga", "Ga", "Ga", "Ga", "Ga", "As", "As", "As", "As", "As", "Al", "Al", "Al", "Al", "Al", "As", "As", "As", "As", "As", "Ga", "Ga", "Ga", "Ga", "Ga", "As", "As", "As", "As", "As", "Al", "Al", "Al", "Al", "Y", "Al", "As", "As", "As", "As", "As", "Rh", "Rh", "Y", "Y", "Rh", "Rh", "Ga", "Ga", "Rh", "Rh", "Rh", "Rh", "Ga", "Rh", "Rh", "Rh", "Rh", "Rh", "Y", "Y", "Rh", "Rh", "Rh", "Rh", "Rh", "Rh", "Rh", "Rh", "Rh", "Y", "Y", "Rh", "Rh", "Rh", "Rh", "Rh", "Rh", "Rh", "Rh", "Rh", "Rh", "Y", "Y", "Rh", "Rh", "Rh", "Rh", "Rh", "Rh"], "cartesian_positions_angstrom": [[-3.173, 7.109, -13.624], [2.002, 4.512, -13.641], [-0.665, 5.731, -13.666], [-4.965, 3.01, -13.526], [0.946, 8.795, -13.563], [-3.454, 9.973, -13.479], [-5.527, 5.785, -13.606], [-0.101, 0.621, -13.333], [-1.728, 3.053, -13.478], [-3.596, 4.825, -12.108], [0.591, 2.799, -12.426], [2.436, 6.715, -12.135], [-1.574, 8.745, -12.105], [-4.392, 8.018, -11.485], [-6.352, 3.63, -11.286], [-3.309, 2.369, -11.14], [-1.377, 0.924, -11.066], [-1.497, 3.94, -11.107], [0.856, 4.812, -11.094], [-1.88, 6.446, -10.652], [-4.052, 5.642, -9.858], [2.239, 6.53, -9.77], [0.332, 8.019, -9.442], [-1.995, 8.725, -9.679], [0.3, 1.092, -9.088], [-4.542, 2.564, -9.08], [-0.265, 5.619, -9.137], [1.743, 3.412, -8.724], [-4.026, 9.424, -8.389], [-2.113, 1.896, -7.982], [-4.074, 4.876, -7.358], [0.082, 7.536, -7.026], [-3.81, 11.63, -7.154], [-3.917, 7.43, -6.807], [-0.071, 5.08, -6.632], [-5.888, 4.021, -5.743], [1.958, 4.006, -5.655], [2.165, 8.042, -5.693], [-2.135, 4.035, -5.807], [-1.913, 8.037, -5.609], [-2.007, 10.037, -4.256], [-6.022, 6.022, -4.256], [2.007, 6.022, -4.256], [-2.007, 2.007, -4.256], [-2.007, 6.022, -4.256], [0.0, 10.037, -2.844], [-4.015, 6.022, -2.844], [-4.015, 10.037, -2.844], [0.0, 2.007, -2.844], [0.0, 6.022, -2.844], [-4.015, 4.015, -1.422], [-4.015, 8.029, -1.422], [0.0, 0.0, -1.422], [0.0, 4.015, -1.422], [0.0, 8.029, -1.422], [-6.022, 4.015, 0.0], [2.007, 4.015, 0.0], [2.007, 8.029, 0.0], [-2.007, 4.015, 0.0], [-2.007, 8.029, 0.0], [-2.007, 10.037, 1.411], [-6.022, 6.022, 1.411], [2.007, 6.022, 1.411], [-2.007, 2.007, 1.411], [-2.007, 6.022, 1.411], [0.0, 10.037, 2.822], [-4.015, 6.022, 2.822], [-4.015, 10.037, 2.822], [0.0, 2.007, 2.822], [0.0, 6.022, 2.822], [-4.015, 4.015, 4.245], [-4.015, 8.029, 4.245], [0.0, 0.0, 4.245], [0.0, 4.015, 4.245], [0.0, 8.029, 4.245], [-5.997, 4.014, 5.639], [1.996, 3.987, 5.544], [2.001, 7.906, 5.766], [-2.016, 4.034, 5.694], [-2.008, 8.027, 5.692], [-5.873, 6.06, 6.972], [-1.898, 1.967, 7.084], [-1.866, 10.076, 7.045], [-2.249, 6.045, 7.149], [2.284, 5.558, 7.819], [0.787, 8.088, 8.811], [0.209, 2.227, 8.434], [-4.184, 6.724, 8.597], [-3.919, 2.337, 8.501], [-0.482, 5.926, 8.856], [-3.35, 10.612, 8.935], [-0.977, 0.284, 9.473], [0.946, 4.125, 9.923], [-2.102, 8.066, 10.373], [-4.086, 4.444, 10.481], [1.117, 6.724, 10.789], [-7.029, 5.66, 10.763], [-1.294, 2.848, 10.639], [-4.794, 9.536, 10.72], [0.717, 9.458, 11.015], [-5.02, 7.175, 11.394], [-1.058, 5.268, 11.331], [-2.779, 11.132, 11.26], [2.977, 8.198, 11.971], [-5.464, 4.9, 12.793], [-0.683, 7.587, 12.689], [-3.349, 8.897, 12.762], [-2.584, 3.516, 12.752], [-3.025, 6.185, 12.762], [0.227, 2.658, 13.194], [1.788, 5.803, 13.276], [-0.998, 10.241, 12.948], [1.284, 9.062, 13.694], [-0.997, 5.269, 14.024], [-3.295, 11.317, 13.855], [-5.017, 7.249, 14.034], [0.628, 6.913, 15.514], [-1.483, 2.905, 15.35], [-4.672, 9.546, 15.554], [-6.648, 5.484, 15.422], [-2.048, 8.152, 15.294], [-4.007, 4.269, 15.295], [2.982, 8.232, 15.522], [0.96, 4.169, 15.556], [-2.915, 11.16, 16.479], [-4.996, 7.194, 16.603], [0.78, 9.32, 16.334], [-1.063, 5.249, 16.595], [-3.271, 8.815, 17.866], [-5.437, 4.873, 17.807], [-0.792, 7.564, 17.901], [-2.605, 3.457, 17.822], [1.976, 6.226, 18.031], [-0.01, 2.155, 17.829], [-0.976, 10.271, 17.914], [-3.098, 6.061, 17.837], [1.07, 9.095, 18.917], [-0.954, 5.156, 19.132], [-2.999, 11.188, 19.147], [-5.143, 7.204, 19.144]]}}], "notes_on_the_results": {"notes": ["in its cell the two crystals have mixed, so the interface isn't abrupt: the barrier there is that of the mixed layer found, and not of the contact's own crystal and face, and the interface energy includes the heat of that reaction, as far as this thin cell and short search let it go", "the search could add or remove atoms at the chemical potentials given, as if from a reservoir, and the interface energy includes what that gained; had the two crystals been their only source, with pure elements left over or the alloy's proportions shifted, the same cells would give 0.20 J/m², or less if those elements reacted in turn", "along (001) this ordered alloy is a stack of pure planes, and the search tried only three of each face's four endings, so which parent compound's layer meets the contact, and a surplus of up to a plane, may come from that limit or from only a slight preference"]}, "run_times": ["structure search with the learned potential PET-MAD (140 atoms): 761 s on 16 vCPUs (AMD EPYC).", "r²SCAN relaxation in our DFT code (140 atoms): 317 s on 16 vCPUs (Intel Xeon).", "r²SCAN single point in our DFT code (140 atoms): 962 s on 16 vCPUs (AMD EPYC)."]}